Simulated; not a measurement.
{"formula": "Zr2Co5ZnB2", "space_group": "P4/mbm", "property": "Bader charges", "method": {"name": "r²SCAN, with Bader's analysis of the density", "program": "our DFT code", "known_error": "In our tests on over 100 crystals, our DFT code's and VASP's mean charges of an element differed by 0.01 e in the median, and by about 0.3 e at most, in perchlorates, where our DFT code's match a calculation with all the electrons."}, "notes": ["Sites are numbered by element in the order of the structure's list, and are given only where an element's atoms differ by 0.05 e or more.", "A Bader charge is not an oxidation state: in a salt it's usually smaller, and in an alloy it also counts how the atoms share the space.", "Our own script averages the atoms' charges, and gives any maximum of the density on a bond between two like atoms of a non-metal or metalloid to those atoms.", "Electrons between the atoms, as in an electride, count as an atom's unless the density has a maximum there.", "The remaining notes are on the crystal's structure and ground state.", "r²SCAN puts the magnetic metals Cr, Fe and Co too low in energy beside many of their compounds, so one that has been made can seem unstable, most of all where that element is among its competing phases.", "r²SCAN can give a metal moments that are too large, or that the real one lacks, and can choose the wrong order."], "values": {"mean_charges_e": {"Zr": 1.62, "Co": -0.39, "Zn": 0.01, "B": -0.64}, "charges_of_unlike_sites_e": {"Co1": -0.34, "Co2": -0.41}, "mean_basin_volumes_Å3": {"Zr": 12.1, "Co": 12.2, "Zn": 12.8, "B": 8.4}}, "structure": {"cell": {"a": 8.703, "c": 3.035}, "sites": [["Zr", "4g", 0.1773, 0.6773, 0], ["Co", "2c", 0, 0.5, 0.5], ["Co", "8j", 0.0683, 0.2248, 0.5], ["Zn", "2a", 0, 0, 0], ["B", "4g", 0.3818, 0.8818, 0]], "relaxed_in": "r²SCAN", "starting_structure": "a calculated one from the Alexandria database"}, "ground_state": {"method": "r²SCAN", "program": "our DFT code", "energy_above_hull_meV_per_atom": 31, "magnetic_order": "antiferromagnetic"}, "run_times": {"this_property": ["Our DFT code, r²SCAN single point with Bader charges (20 atoms, 352 k-points, spin-polarised): 78 s on 16 vCPUs (AMD EPYC)."]}}